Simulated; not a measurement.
{"formula": "Co3RhSe8", "space_group": "C2/m", "property": "Bader charges", "method": {"name": "r²SCAN+rVV10, with Bader's analysis of the density", "program": "our DFT code", "known_error": "In our tests on over 100 crystals, our DFT code's and VASP's mean charges of an element differed by 0.01 e in the median, and by about 0.3 e at most, in perchlorates, where our DFT code's match a calculation with all the electrons."}, "notes": ["Sites are numbered by element in the order of the structure's list, and are given only where an element's atoms differ by 0.05 e or more.", "A Bader charge is not an oxidation state: in a salt it's usually smaller, and in an alloy it also counts how the atoms share the space.", "Our own script averages the atoms' charges, and gives any maximum of the density on a bond between two like atoms of a non-metal or metalloid to those atoms.", "Electrons between the atoms, as in an electride, count as an atom's unless the density has a maximum there."], "values": {"mean_charges_e": {"Co": 0.53, "Rh": 0.27, "Se": -0.23}, "charges_of_unlike_sites_e": {"Se1": -0.27, "Se2": -0.21, "Se3": -0.22}, "mean_basin_volumes_Å3": {"Co": 10.2, "Rh": 15.0, "Se": 21.6}}, "structure": {"cell": {"a": 10.276, "b": 7.004, "c": 7.948, "beta": 130.32}, "sites": [["Co", "2a", 0, 0, 0], ["Co", "4f", 0.25, 0.25, 0.5], ["Rh", "2b", 0, 0.5, 0], ["Se", "4i", 0.0468, 0, 0.3335], ["Se", "4i", 0.4514, 0, 0.6547], ["Se", "8j", 0.2114, 0.2411, 0.1727]], "relaxed_in": "r²SCAN+rVV10", "starting_structure": "a calculated one from the Alexandria database"}, "ground_state": {"method": "r²SCAN+rVV10", "program": "our DFT code", "energy_above_hull_meV_per_atom": 68, "magnetic_order": "none"}, "run_times": {"this_property": ["Our DFT code, r²SCAN+rVV10 single point with Bader charges (12 atoms, 392 k-points): 25 s on 16 vCPUs (AMD EPYC)."]}}